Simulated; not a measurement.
{"formula": "BaZnP2O7", "space_group": "P-1", "property": "point defect", "of": {"defect": "Cl on O's site", "site": ["O", "2i", 0.2951, 0.6521, 0.426]}, "method": {"name": "HSE06 supercell at one k-point, with the atoms held where r²SCAN left them after a search in PBEsol, and corrected for its size", "program": "VASP 6.6.1, with our DFT code for the band gap and the permittivities, and pydefect 0.10.1 for the correction"}, "notes": ["Only the nearest neighbours are listed, so longer bonds may be left out.", "The remaining notes are on the crystal's structure and ground state.", "The gap in r²SCAN is typically 20 to 30% too narrow, by our tests."], "caution": "Some of these results are doubtful; see the notes after them.", "structure": {"cell": {"a": 5.311, "b": 7.357, "c": 7.595, "alpha": 102.57, "beta": 92.5, "gamma": 94.11}, "sites": [["Ba", "2i", 0.2018, 0.2765, 0.4317], ["Zn", "2i", 0.2007, 0.1119, 0.8946], ["P", "2i", 0.2972, 0.7689, 0.2855], ["P", "2i", 0.2949, 0.6887, 0.8998], ["O", "2i", 0.0677, 0.8857, 0.2974], ["O", "2i", 0.1112, 0.8447, 0.9061], ["O", "2i", 0.2153, 0.5218, 0.7534], ["O", "2i", 0.2702, 0.6275, 0.0901], ["O", "2i", 0.2951, 0.6521, 0.426], ["O", "2i", 0.4315, 0.2311, 0.1031], ["O", "2i", 0.4559, 0.1087, 0.7033]], "relaxed_in": "r²SCAN", "starting_structure": "a measured one from the Crystallography Open Database"}, "values": {"host_band_gap_eV": 6.51, "stable_charges": [1, -1], "transition_levels": [{"charges": "+1/-1", "above_valence_band_eV": 4.47, "below_conduction_band_eV": 2.03}]}, "ground_state": {"method": "r²SCAN", "program": "our DFT code", "energy_above_hull_meV_per_atom": 0, "magnetic_order": "none"}, "notes_on_the_results": {"notes": ["Charges from +1 to −1 were calculated, in a supercell of 88 atoms whose images lie 10.3 Å apart. There, at one mean-value k-point, away from Γ, VASP relaxed 13 defect structures with PBEsol, and then, with r²SCAN, the best at each charge that the defect held. A relaxation stops, often at its first step in the second functional, once it is predicted to gain under 4 meV more in the first or 8 meV in the second, and that gain is counted. One that runs out of steps may have up to 50 meV left. The size correction (after Kumagai and Oba) uses a static permittivity of 7.0 to 10.5 by axis. Of three sites it is on the one that is lowest at a charge of +1, by 0.23 and 0.81 eV in PBEsol. Its other charges were started only there, and on another site its levels may differ. Of the seven sites that O has, only three were calculated.", "VASP then ran HSE06 on three of the defect's structures and on the perfect cell, with the atoms held. Those are the states that were stable in r²SCAN or might become so, and the hybrid hasn't tested any other charge. The valence-band top is the perfect cell's highest level, moved by r²SCAN's step from its k-point to the true top, and the gap of 6.5 eV is HSE06's by our DFT code.", "As the Fermi level rises through the gap, the defect's charge goes from +1 to −1. (+1/−1) lies 4.47 eV above the valence-band top and 2.03 eV below the conduction-band bottom. It takes more than one electron at once (negative U), and there the charge 0 lies 0.58 eV higher.", "Counting from the valence-band top, the study from r²SCAN's energies, in the same gap, has (+1/−1) at 4.42 eV.", "At a charge of +1, it has 1 P at 2.02 Å, where O had 1 P at 1.51 Å, and lies 0.3 Å off the site. At a charge of −1, it has 4 O at 2.80 to 3.09 Å, 2 P at 2.85 to 2.90 Å and 3 Ba at 2.86 to 2.92 Å, where O had 1 P at 1.51 Å, 2 O at 2.51 to 2.89 Å and 3 Ba at 2.78 to 2.93 Å, and lies 1.1 Å off the site, and 2 O atoms have moved 1.0 to 1.2 Å away from the defect's site.", "HSE06 often makes so wide a gap too narrow, by a few tenths of an eV or, in the widest, by over 2 eV, so levels may lie further from one edge or both than is given, and one just inside the true gap may be missed."], "on_the_method": {"known_error": "Twenty donors' levels were 0.13 eV from measured ones on average, but the eight deeper than 0.1 eV were 0.3 off and the worst 1.2."}}, "run_times": {"this_property": ["Our DFT code, r²SCAN single point (22 atoms, 36 k-points): 15 s on 4 vCPUs (AMD EPYC).", "Our DFT code, HSE06 single point with band energies (22 atoms, 24 k-points, bands at 1 k-point): 89 s on 16 vCPUs (AMD EPYC).", "Our DFT code, r²SCAN single point with band energies (22 atoms, 72 k-points, bands at 4 k-points): 10 s on 16 vCPUs (AMD EPYC).", "Our DFT code, r²SCAN DFPT Γ-point phonons, permittivity and Born charges with their ground state (22 atoms, 36 k-points, further k-points of its own for the field's response): 50 s on 16 vCPUs (AMD EPYC).", "pydefect, finite-size charge corrections, 14 runs: 2 to 3 s each on 4 vCPUs, summing to 29 s.", "Its runs, timed or not, include those on the perfect crystal, and the semilocal search for the defect's structures."]}}